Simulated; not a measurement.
{"formula": "Cs2SrIrO6", "space_group": "Fm-3m", "property": "band gap", "method": {"name": "HSE06, without phonons or spin–orbit coupling", "program": "dft", "known_error": "In our tests HSE06 and r²SCAN disagreed on which magnets are half-metals, as on Co₂MnSi and Co₂FeSi, and we have no test of one spin's gap against measurement."}, "notes": ["HSE06 exaggerates a metal's splitting of the spins, and can make a half-metal of one that really has no such gap, or no moments.", "The calculation keeps the crystal's symmetry, so it could miss a gap that needs orbitals or charges to order, or atoms to pair.", "Spin–orbit coupling, which is left out, can open a gap in a partly filled 4d or 5d shell.", "An atomic sphere holds only a third to three quarters of a 4d or 5d ion's spin.", "The remaining notes are on the crystal's structure and ground state.", "Without a U, r²SCAN can turn an insulating oxide or halide with moments into a metal.", "The magnetic orders were compared without spin–orbit coupling, which is strong on Ir, and can change which is lowest.", "r²SCAN can give a metal moments that are too large, or that the real one lacks, and can choose the wrong order."], "caution": "Some of these results are doubtful; see the notes after them.", "structure": {"cell": {"a": 8.763}, "sites": [["Cs", "8c", 0.25, 0.25, 0.25], ["Sr", "4a", 0, 0, 0], ["Ir", "4b", 0.5, 0.5, 0.5], ["O", "24e", 0.2863, 0, 0]], "relaxed_in": "r²SCAN", "starting_structure": "a calculated one from the Open Quantum Materials Database"}, "values": {"band_gap_eV": 0.0, "gap_of_one_spin_eV": 1.46, "sizes_of_the_largest_moments_within_atomic_spheres_μB": {"Ir": 0.41}}, "ground_state": {"method": "r²SCAN", "program": "dft", "energy_above_hull_meV_per_atom": 41, "band_gap_eV": 0.0, "band_gap_with_spin_orbit_eV": 0.0, "magnetic_order": "ferromagnetic"}, "notes_on_the_results": {"notes": ["It is a half-metal in HSE06: the minority spin has a gap of 1.46 eV, with the Fermi level about 1.1 eV above the gap's lower edge.", "HSE06's state is the lower of two that were found with the d or f orbitals filled differently, by 3 meV per atom.", "In r²SCAN it isn't a half-metal."]}, "run_times": {"this_property": ["HSE06 single point with band energies, 2 runs (10 atoms, 5×5×5 k-mesh, bands at 5 k-points, spin-polarised): 31 to 65 s each on 16 vCPUs (Intel Xeon).", "PBEsol+U single point, 4 runs (10 atoms, 16 k-points, spin-polarised): 6 to 10 s each on 4 vCPUs (Intel Xeon), summing to 30 s.", "PBEsol+U search for the lowest filling of the orbitals (10 atoms, 16 k-points, spin-polarised, light settings): 48 s on 4 vCPUs (Intel Xeon).", "Together these used 31 vCPU-minutes."]}}